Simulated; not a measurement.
{"formula": "Tb(CH3ON)2(HCO2)3", "space_group": "C2", "property": "effective masses", "method": {"name": "r²SCAN without spin–orbit coupling or phonons, as the bare bands' conductivity masses, averaged over each edge's carriers at 300 K", "program": "Our DFT code and BoltzTraP2 26.3.1"}, "notes": ["A carrier's mass is the harmonic mean over directions.", "The distance to the next band is the least at one k-point, among the states within 0.1 eV of the edge.", "Real 4f levels, which are left out, can lie within the gap, and then take the place of a band edge.", "Coordinates of k are in the reciprocal axes of the conventional cell.", "The remaining notes are on the crystal's structure and ground state.", "Another structure of this formula may hold other molecules, as an isomer does, and then isn't a form of the same compound.", "Tb is calculated as trivalent, with its 4f electrons held in the core, so their moment and levels are left out. Its PAW file is pslibrary's, regenerated with an added f projector that was set by agreement with VASP.", "Tb's filled 4f level can really lie above the anions' bands, and narrow the gap greatly.", "The gap in r²SCAN is usually too narrow, unless a real 4f level lies inside it."], "caution": "Some of these results are doubtful; see the notes after them.", "structure": {"cell": {"a": 11.339, "b": 7.078, "c": 6.542, "beta": 109}, "sites": [["N", "4c", 0.1506, 0, 0.9709], ["H", "2a", 0, 0.3987, 0], ["H", "4c", 0.0128, 0.0217, 0.6829], ["H", "4c", 0.1245, 0.8637, 0.9758], ["H", "4c", 0.1883, 0.8549, 0.393], ["H", "4c", 0.2184, 0.0591, 0.0978], ["Tb", "2b", 0, 0.4824, 0.5], ["C", "2a", 0, 0.553, 0], ["C", "4c", 0.089, 0.0992, 0.7998], ["C", "4c", 0.2395, 0.7813, 0.5446], ["O", "4c", 0.004, 0.6366, 0.8321], ["O", "4c", 0.1123, 0.2663, 0.7673], ["O", "4c", 0.1469, 0.3131, 0.3706], ["O", "4c", 0.177, 0.67, 0.6205]], "relaxed_in": "r²SCAN", "starting_structure": "a measured one from the Crystallography Open Database"}, "values": {"electron_mass_mₑ": 7.6, "electron_masses_by_direction_mₑ": {"along b": 3.3, "along c": 16, "normal to the bc plane": 28}, "electron_density_of_states_mass_mₑ": 10, "effective_density_of_conduction_states_at_300_K_per_cm3": 8.3e+20, "conduction_bottom_at": "near k = (0.03, 0.55, −0.5)", "distance_to_the_next_conduction_band_eV": 0.06, "hole_mass_mₑ": 5.7, "hole_masses_by_direction_mₑ": {"at 13° from the normal to the ab plane": 2.8, "along b": 10, "at 13° from a": 13}, "hole_density_of_states_mass_mₑ": 5.8, "effective_density_of_valence_states_at_300_K_per_cm3": 3.5e+20, "valence_top_at": "zone-boundary point k = (1, 0, −0.5)", "distance_to_the_next_valence_band_eV": 0.03}, "ground_state": {"method": "r²SCAN", "program": "our DFT code", "energy_above_hull_meV_per_atom": 122, "magnetic_order_without_4f_moments": "none"}, "notes_on_the_results": {"notes": ["The remaining notes are on the crystal's structure and ground state.", "Another structure of this formula, a measured one (COD 1562662) in space group C222_1, lies 6 meV per atom below the crystal."], "on_the_method": {"known_error": "We have no test on bands as narrow as its electrons' and holes', whose masses depend strongly on the functional, and whose real carriers often hop as small polarons."}}, "run_times": {"this_property": ["Our DFT code, r²SCAN single point with band energies, 4 runs (25 atoms, 48 k-points): from 13 s (bands at 67 k-points) to 24 s (bands at 320 k-points) on 16 vCPUs (AMD EPYC), summing to 80 s.", "Our DFT code, r²SCAN single point with band energies (25 atoms, 48 k-points, bands at 1 k-point): 11 s on 4 vCPUs (AMD EPYC).", "BoltzTraP2, band interpolation and Boltzmann transport (25 atoms, 8 bands, 322 irreducible k-points): 6 s on 4 vCPUs (AMD EPYC).", "Together these used 22 vCPU-minutes."]}}